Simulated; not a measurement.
{"formula": "Na3AuIn2", "space_group": "Fd-3m", "property": "plasma frequency and Fermi velocity", "method": {"name": "r²SCAN", "program": "The DFT code and BoltzTraP2 26.3.1", "known_error": "In our tests on 28 metals, its plasma frequencies missed the measured ones by 13% in the median and were mostly too high, most of all in the magnets Fe and FeSn, at 1.7 and 2.6 times the measured."}, "notes": ["BoltzTraP2 interpolated the bands from 220 irreducible k-points. The sums over the Fermi surface are at 300 K, without spin–orbit coupling. The plasma frequency is Drude's, unscreened. All electrons are taken to have one mean free path λ, which isn't calculated. Correlations that make electrons heavier are left out."], "values": {"plasma_frequency_eV": 2.63, "rms_fermi_velocity_1e5_m_per_s": 4.05, "resistivity_times_mean_free_path_1e-16_ohm_m2": 31.7}, "structure": {"origin_choice": 2, "cell": {"a": 13.513}, "sites": [["Na", "48f", 0.4198, 0.125, 0.125], ["Au", "16c", 0, 0, 0], ["In", "32e", 0.2083, 0.2083, 0.2083]], "relaxed_in": "r²SCAN", "starting_structure": "a measured one from the Crystallography Open Database"}, "ground_state": {"method": "r²SCAN", "program": "dft", "energy_above_hull_meV_per_atom": 4, "magnetic_order": "none"}, "notes_on_the_results": {"notes": ["On their own k-mesh, these sums have 0.42 states per eV and atom at the Fermi level."]}, "run_times": {"this_property": ["r²SCAN single point with band energies, 9 runs (24 atoms, 4×4×4 k-mesh): from 10 s (bands at 10 k-points) to 85 s (bands at 320 k-points) on 16 vCPUs, summing to 6.5 min.", "BoltzTraP2, band interpolation and Boltzmann transport, 5 runs (24 atoms, 6 bands): from 2 s (10 irreducible k-points) to 4 s (220 irreducible k-points) on 4 vCPUs (Intel Xeon), summing to 14 s.", "Together these used 1.8 vCPU-hours."]}}